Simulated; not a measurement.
{"material": "amorphous SiO₂/largely crystalline HfO₂ with an oxide layer of 75% Dy and 25% Sm", "family": "dipole layers between amorphous silica and largely crystalline hafnia", "design": {"dopant": "Dy", "codopant": "Sm", "share": 25}, "added_cations_1e14_per_cm2": {"Dy": 5.44, "Sm": 1.81}, "method": "Learned potentials made this structure. NEP89 quenched the two films, and PET-MAD relaxed them, and then, with every mass set to 25 u, melted the middle of the stack at 5000 K, held it at 3200 K for 4.5 ps, cooled it to 1400 K in 9 ps and then to 100 K, and relaxed it. r²SCAN in our DFT code at 500 eV (PAW, Γ point, dipole correction) then relaxed it for up to 12 steps, towards 0.12 eV/Å. Atoms tagged 0 stayed where the potentials put them, and those tagged 2 moved as one body. The undoped stacks' and crystalline oxides' values were calculated beforehand in our DFT code, with the same PAW files. A threshold shift is the vacuum step of a blank, which is the same stack with a layer of HfO₂, less this stack's. The learned potential is poor for open 4f shells, so it melted Y in place of Dy, and only the DFT relaxation tells the two apart. There Dy is trivalent, with its 4f electrons held in the core, so their levels are left out of the gap. The learned potential is poor for open 4f shells, so it melted Y in place of Sm, and only the DFT relaxation tells the two apart. There Sm is trivalent, with its 4f electrons held in the core, so their levels are left out of the gap.", "check_against_measurements": "This method missed its check: for six elements, differences between mean shifts were 0.32 V off, where 0.25 was allowed and predicting no change gives 0.44. That supports a large change's direction, and not its size. The other quantities are unchecked. Measured with Dy alone, in other stacks: about −0.25 V from a 1 nm cap, of which an unknown share reached the interface (Van Elshocht et al., Journal of Vacuum Science and Technology B 27, 209, 2009). No measured shift was compared for Sm.", "limits": "There is no silicon channel, gate metal or fixed charge, and the layer was put at the interface by hand. The potentials have no explicit long-range electrostatics. PET-MAD's energies favour large dipoles more than r²SCAN's do, so it probably exaggerates differences between layers. The slab's free faces can set its gap. The melt's height is fixed by an assumed volume for each oxide, which the added thickness mostly repeats.", "note": "This is one small glass. Its step scatters from glass to glass by 0.6 to 1.2 V, depending on the layer, so only the mean of many is a prediction. A state's shares are as our DFT code divides it among the atoms, and another division would give other shares.", "caution": "Some of these results are doubtful; see the notes after them.", "zero_of_the_shifts": "The blank only adds HfO₂ to HfO₂, which should shift nothing, yet its vacuum step lies 0.26 ± 0.05 V from that of the stack with no layer, for an unknown cause. So the zero of these shifts is unsure by about that much, and those from the blank were mostly more negative than the measured ones.", "threshold_shift_of_all_cells_V": {"mean": -0.396, "standard_error": 0.062, "cells": 128, "mean_from_the_stack_with_no_layer": -0.131}, "r2SCAN": {"vacuum_step_hafnia_less_silica_eV": -0.619, "slab_gap_eV": 4.305, "highest_filled_state_shares": {"Si": 0.0, "O": 0.95, "Hf": 0.04, "Dy": 0.0, "Sm": 0.0}, "lowest_empty_state_shares": {"Si": 0.07, "O": 0.61, "Hf": 0.09, "Dy": 0.2, "Sm": 0.04}, "threshold_shift_V": -1.523, "largest_force_left_eV_per_angstrom": 0.097, "dopants": {"Dy": {"effective_coordination_number": 5.55, "oxygen_bond_angstrom": 2.262, "share_of_its_oxygens_on_Si": 0.37, "share_of_its_oxygens_on_Hf": 0.67}, "Sm": {"effective_coordination_number": 5.55, "oxygen_bond_angstrom": 2.318, "share_of_its_oxygens_on_Si": 0.58, "share_of_its_oxygens_on_Hf": 0.42}}, "Si_O_Si_bridges": 41, "oxygens_on_one_Si": 14, "O_O_bonds": 0}, "structure_from_the_learned_potentials": {"cell_angstrom": [10.5, 10.5, 29.0], "elements": "Si Si O O O Si O Si Si O O Si O O Si O O O O O O Si O O Si Si Si Si O O O Si O O O O Si O Si O O O O O Si O O O Si O O Si O Si O O Si O O O Si O Si O O O O O Si O Si O Hf O Hf O O O O O O O O O Hf Hf Hf Hf O O O O O O O Hf Hf Hf O O O O O Hf Hf O O O O Hf O Hf O O O Hf O Hf Hf O Hf O O Hf O O O O Hf Hf Hf O Hf O O O O O Hf O Hf O O O Dy Dy Dy O Sm O O O O O O O Dy O Sm Dy O O O Dy", "tags": "11010011101110000100101101000010011000100000001101111100010111110011101111111111112121212122211211222122222122221212212212121221212111212111122211111111111111111111", "positions_angstrom": [[2.7, 3.967, 19.082], [5.621, 7.449, 9.362], [6.332, 1.3, 5.07], [6.519, 6.404, 13.068], [5.314, 8.679, 8.278], [4.929, 1.329, 5.924], [4.242, 1.876, 11.984], [7.357, 3.705, 10.29], [0.95, 10.019, 11.296], [9.841, 3.925, 6.798], [5.967, 2.731, 10.188], [9.874, 3.276, 12.176], [0.917, 6.705, 12.162], [1.359, 10.039, 5.317], [8.41, 9.022, 7.265], [3.289, 8.158, 5.497], [5.456, 6.79, 6.294], [7.006, 5.155, 10.916], [3.045, 9.826, 7.51], [9.927, 9.384, 6.836], [4.449, 6.434, 9.831], [8.284, 3.799, 7.259], [3.082, 2.64, 9.859], [9.839, 4.801, 12.734], [10.483, 0.13, 5.962], [0.589, 5.656, 13.361], [7.74, 1.018, 5.845], [6.879, 6.454, 6.988], [4.402, 2.863, 6.004], [0.426, 1.409, 6.832], [1.325, 0.741, 10.256], [3.821, 6.833, 6.276], [3.861, 0.31, 5.234], [6.977, 3.066, 14.195], [5.745, 1.188, 15.949], [8.003, 7.577, 6.66], [0.567, 2.962, 7.224], [3.082, 6.84, 7.755], [1.47, 2.327, 10.014], [7.867, 2.301, 6.831], [8.279, 9.181, 8.857], [9.19, 0.723, 5.091], [6.716, 6.516, 8.607], [3.444, 5.372, 5.65], [4.472, 10.071, 8.283], [1.948, 3.514, 6.649], [4.062, 9.333, 18.731], [4.47, 0.364, 9.75], [2.856, 9.693, 5.88], [1.808, 8.675, 10.814], [1.923, 4.781, 13.762], [3.306, 5.789, 8.933], [6.129, 7.842, 10.821], [5.8, 6.884, 16.574], [8.104, 3.951, 8.851], [0.556, 2.949, 8.842], [3.469, 4.04, 6.6], [8.527, 3.003, 11.268], [7.447, 10.14, 6.627], [9.86, 9.663, 10.991], [7.036, 6.681, 11.591], [1.182, 0.018, 12.809], [1.169, 7.167, 10.621], [4.167, 4.642, 19.384], [3.98, 4.497, 8.105], [5.157, 0.792, 7.458], [1.983, 5.924, 9.883], [8.446, 7.462, 11.262], [4.494, 1.9, 10.378], [7.414, 4.981, 6.563], [9.146, 8.456, 10.156], [10.361, 7.453, 9.668], [7.579, 6.968, 19.636], [1.936, 0.114, 19.405], [9.321, 3.8, 18.45], [8.134, 7.761, 17.797], [5.819, 0.182, 19.819], [7.638, 5.006, 19.251], [7.469, 0.016, 17.933], [1.644, 4.988, 19.716], [5.956, 7.849, 20.296], [9.268, 2.712, 20.282], [2.334, 9.546, 23.921], [5.711, 6.328, 18.087], [2.332, 2.862, 22.395], [4.131, 8.862, 15.06], [5.832, 8.11, 22.401], [7.492, 1.27, 19.785], [4.082, 6.707, 21.915], [6.025, 2.771, 20.252], [9.334, 9.542, 23.926], [7.582, 9.229, 22.108], [2.332, 1.485, 23.868], [9.332, 7.66, 20.299], [0.131, 10.157, 16.729], [4.084, 0.196, 23.493], [3.744, 2.239, 16.293], [5.494, 10.319, 17.626], [2.333, 6.736, 23.871], [0.583, 9.229, 22.105], [0.585, 6.708, 21.914], [7.541, 2.581, 18.19], [0.582, 3.979, 22.103], [5.832, 2.862, 22.396], [7.584, 0.195, 23.494], [2.33, 4.294, 23.922], [7.581, 6.709, 21.915], [2.487, 2.586, 20.064], [4.081, 1.458, 21.912], [7.583, 5.445, 23.494], [0.585, 1.457, 21.91], [9.333, 2.861, 22.395], [2.51, 6.893, 17.905], [5.834, 4.29, 23.925], [8.764, 4.023, 16.485], [4.082, 5.446, 23.496], [7.584, 1.457, 21.911], [7.517, 2.387, 16.009], [0.583, 5.445, 23.493], [9.333, 6.732, 23.868], [0.487, 1.424, 19.774], [4.083, 3.98, 22.107], [2.21, 7.93, 20.338], [9.333, 8.111, 22.399], [4.344, 1.563, 18.208], [4.086, 9.232, 22.104], [9.333, 1.481, 23.864], [9.399, 0.156, 19.634], [2.334, 8.112, 22.398], [3.825, 0.675, 19.921], [0.584, 0.196, 23.491], [0.282, 2.502, 18.172], [9.266, 9.485, 17.975], [5.554, 3.721, 16.681], [5.832, 9.54, 23.93], [3.668, 10.357, 16.295], [9.333, 4.292, 23.922], [4.216, 3.011, 14.426], [5.949, 4.044, 18.627], [0.261, 8.179, 18.27], [0.691, 6.791, 19.662], [5.834, 1.48, 23.863], [7.583, 3.98, 22.105], [5.83, 6.731, 23.87], [2.306, 6.027, 15.988], [5.803, 4.845, 14.409], [2.073, 9.143, 17.587], [4.503, 6.506, 15.571], [9.094, 6.206, 16.344], [0.19, 6.279, 14.832], [10.099, 5.62, 18.205], [7.005, 6.193, 15.773], [2.332, 8.139, 15.414], [5.678, 8.529, 16.467], [2.031, 1.808, 15.25], [0.86, 3.122, 11.329], [0.137, 0.65, 14.762], [8.571, 0.965, 15.311], [2.295, 2.627, 13.259], [4.033, 7.026, 19.582], [2.73, 3.72, 17.436], [4.799, 9.878, 13.604], [10.29, 2.351, 13.409], [5.62, 1.346, 13.621]]}, "structure_after_r2SCAN": {"cell_angstrom": [10.5, 10.5, 29.0], "elements": "Si Si O O O Si O Si Si O O Si O O Si O O O O O O Si O O Si Si Si Si O O O Si O O O O Si O Si O O O O O Si O O O Si O O Si O Si O O Si O O O Si O Si O O O O O Si O Si O Hf O Hf O O O O O O O O O Hf Hf Hf Hf O O O O O O O Hf Hf Hf O O O O O Hf Hf O O O O Hf O Hf O O O Hf O Hf Hf O Hf O O Hf O O O O Hf Hf Hf O Hf O O O O O Hf O Hf O O O Dy Dy Dy O Sm O O O O O O O Dy O Sm Dy O O O Dy", "tags": "11010011101110000100101101000010011000100000001101111100010111110011101111111111112121212122211211222122222122221212212212121221212111212111122211111111111111111111", "positions_angstrom": [[2.745, 3.759, 18.885], [5.619, 7.45, 9.362], [6.332, 1.3, 5.07], [6.51, 6.387, 13.038], [5.314, 8.679, 8.278], [4.929, 1.329, 5.924], [4.35, 1.784, 11.917], [7.354, 3.68, 10.272], [1.007, 9.967, 11.163], [9.841, 3.925, 6.798], [5.965, 2.73, 10.1], [9.848, 3.164, 12.133], [0.915, 6.686, 12.069], [1.359, 10.039, 5.317], [8.41, 9.022, 7.265], [3.289, 8.158, 5.497], [5.456, 6.79, 6.294], [6.998, 5.123, 10.907], [3.045, 9.826, 7.51], [9.927, 9.384, 6.836], [4.442, 6.436, 9.83], [8.284, 3.799, 7.259], [3.084, 2.606, 9.87], [9.886, 4.716, 12.608], [10.483, 0.13, 5.962], [0.668, 5.546, 13.2], [7.74, 1.018, 5.845], [6.879, 6.454, 6.988], [4.402, 2.863, 6.004], [0.426, 1.409, 6.832], [1.353, 0.661, 10.083], [3.821, 6.833, 6.276], [3.861, 0.31, 5.234], [7.047, 2.89, 14.004], [5.804, 0.986, 15.75], [8.003, 7.577, 6.66], [0.567, 2.962, 7.224], [3.082, 6.84, 7.755], [1.472, 2.261, 9.962], [7.867, 2.301, 6.831], [8.279, 9.181, 8.857], [9.19, 0.723, 5.091], [6.716, 6.516, 8.607], [3.444, 5.372, 5.65], [4.472, 10.071, 8.283], [1.948, 3.514, 6.649], [4.094, 9.092, 18.494], [4.469, 0.335, 9.735], [2.856, 9.693, 5.88], [1.839, 8.615, 10.684], [2.004, 4.664, 13.524], [3.312, 5.782, 8.924], [6.139, 7.838, 10.812], [5.85, 6.67, 16.381], [8.104, 3.951, 8.851], [0.556, 2.949, 8.842], [3.469, 4.04, 6.6], [8.492, 2.932, 11.229], [7.447, 10.14, 6.627], [9.906, 9.61, 10.944], [7.039, 6.658, 11.574], [1.289, 0.015, 12.648], [1.16, 7.121, 10.529], [4.212, 4.422, 19.193], [3.98, 4.497, 8.105], [5.157, 0.792, 7.458], [1.968, 5.861, 9.828], [8.45, 7.438, 11.229], [4.528, 1.877, 10.329], [7.414, 4.981, 6.563], [9.155, 8.417, 10.122], [10.342, 7.409, 9.589], [7.589, 6.731, 19.435], [1.967, -0.114, 19.15], [9.331, 3.539, 18.247], [8.078, 7.581, 17.629], [5.857, -0.072, 19.577], [7.638, 4.776, 19.042], [7.535, -0.19, 17.71], [1.72, 4.808, 19.52], [5.972, 7.619, 20.071], [9.281, 2.465, 20.053], [2.349, 9.306, 23.68], [5.717, 6.115, 17.885], [2.347, 2.622, 22.155], [4.2, 8.637, 14.822], [5.846, 7.871, 22.16], [7.518, 1.034, 19.561], [4.097, 6.468, 21.674], [6.043, 2.52, 20.02], [9.348, 9.303, 23.685], [7.596, 8.99, 21.868], [2.346, 1.246, 23.627], [9.355, 7.51, 20.034], [0.138, 9.987, 16.604], [4.099, -0.043, 23.252], [3.797, 2.019, 16.121], [5.553, 10.082, 17.401], [2.347, 6.497, 23.63], [0.597, 8.99, 21.865], [0.6, 6.469, 21.674], [7.558, 2.356, 17.971], [0.597, 3.74, 21.862], [5.847, 2.623, 22.155], [7.598, -0.044, 23.253], [2.345, 4.055, 23.681], [7.596, 6.47, 21.674], [2.506, 2.373, 19.842], [4.096, 1.219, 21.671], [7.598, 5.206, 23.254], [0.6, 1.218, 21.669], [9.347, 2.622, 22.154], [2.542, 6.674, 17.686], [5.848, 4.051, 23.684], [8.863, 3.785, 16.279], [4.097, 5.206, 23.256], [7.598, 1.218, 21.67], [7.584, 2.198, 15.808], [0.598, 5.206, 23.253], [9.348, 6.493, 23.628], [0.535, 1.192, 19.543], [4.098, 3.74, 21.867], [2.213, 7.741, 20.084], [9.347, 7.872, 22.159], [4.394, 1.322, 18.001], [4.1, 8.993, 21.864], [9.347, 1.242, 23.623], [9.442, -0.076, 19.462], [2.348, 7.873, 22.158], [3.864, 0.413, 19.692], [0.598, -0.043, 23.251], [0.324, 2.29, 17.959], [9.297, 9.238, 17.846], [5.624, 3.521, 16.466], [5.847, 9.3, 23.689], [3.744, 10.125, 16.068], [9.348, 4.053, 23.682], [4.288, 2.815, 14.296], [5.973, 3.821, 18.416], [0.256, 7.821, 17.865], [0.721, 6.577, 19.418], [5.848, 1.24, 23.622], [7.598, 3.74, 21.865], [5.844, 6.492, 23.63], [2.389, 5.819, 15.765], [5.835, 4.632, 14.243], [2.108, 8.907, 17.341], [4.555, 6.294, 15.377], [9.184, 6.068, 16.207], [0.324, 6.14, 14.68], [10.079, 5.352, 18.132], [7.046, 5.926, 15.618], [2.398, 7.942, 15.196], [5.753, 8.311, 16.23], [2.053, 1.615, 15.146], [0.812, 2.972, 11.278], [0.162, 0.488, 14.641], [8.575, 0.738, 15.092], [2.351, 2.41, 13.102], [4.048, 6.798, 19.362], [2.791, 3.514, 17.247], [4.83, 9.693, 13.384], [10.226, 2.239, 13.366], [5.733, 1.124, 13.483]]}, "notes_on_the_results": {"known_limit": "Where our DFT code holds a lanthanide's 4f shell in the core, it uses pslibrary's PAW files with an added f projector. That projector was set by agreement with VASP, so a repeat in VASP isn't wholly independent. "}, "run_times": ["melt and quench of 2 cells with the learned potential PET-MAD, 64 runs (164 atoms): 2,102 to 5,793 s each on 4 vCPUs (AMD EPYC, Intel Xeon).", "r²SCAN relaxation in our DFT code, 128 runs (164 atoms): 162 to 1,256 s each on 16 vCPUs (AMD EPYC, Intel Xeon).", "HSE06 single point in our DFT code, 4 runs (164 atoms): 432 to 1,277 s each on 16 vCPUs (AMD EPYC, Intel Xeon)."]}